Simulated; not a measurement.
{"property": "migration barrier, by several methods", "host": "SiO2", "host_structure": "α-quartz", "defect": "interstitial Au", "charge": 1, "unpaired_electrons": 0, "definition": "The highest point of the lowest path that was found on which the guest can travel without end in at least one direction, counted from the defect's lowest form (a form is a relaxed local minimum), at a fixed charge and spin. As for diffusion in equilibrium, the path needn't pass through that form, though a guest that starts there has to get out of it first. The guest may take a host atom's site while that atom stays beside it (within 3.3 Å for the lowest form, unless the path has a lower one, and about 4.7 Å on the way, or 0.3 Å more in the larger cell). It leaves out the energy to form the defect, and any trapping at others. That path is r²SCAN's, for travel along [0 0 1]. A rough first look in r²SCAN tried the charges +3, +1 and −1. This one was taken as the lowest of those over part of the gap. It needn't be the stable one at a given Fermi level.", "in_every_method": "The structures are r²SCAN's, in fixed supercells on the host's r²SCAN lattice, and the other methods' values are at those. A method shares the doubts of those that it builds on. There is no zero-point, thermal or spin–orbit term, and the two functionals have no added dispersion term. The values are for supercells with no spin polarisation, and a state with opposite moments on two parts of the defect can be lower. A charged cell has a uniform background, and no correction, which would nearly cancel in a barrier.", "check_against_measurements": "The only measured barriers of interstitials in oxides were of H, Li and He in TiO₂, SnO₂ and In₂O₃. The methods agreed far better with each other than with those. The search can miss a lower form or path, which no later method would mend, and a measured barrier can include trapping or be along a harder direction.", "methods": [{"method": "r²SCAN", "program": "dft", "how": "Plane-wave PAW DFT, on the host's r²SCAN lattice, with the supercell fixed and all atoms free. Forms were relaxed from many starts and joined by climbing-image elastic bands, in r²SCAN at 420 eV, in 72 sites with one mean-value k-point. The search then went on from its low forms and hops in 243 sites with the Γ point. In all it took 104 relaxations and 47 bands in r²SCAN. r²SCAN's barrier is from single points on the deciding structures, at 520 eV with one mean-value k-point. Those runs were made earlier, and aren't among the times below.", "known_error": "It missed 5 measured barriers in oxides by 0.42 eV on average (at worst 1.16 too low).", "barrier_eV": 0.33}, {"method": "HSE06", "program": "dft", "how": "r²SCAN's value, plus the change from r²SCAN to HSE06 in self-consistent single points, in 72 sites at 520 eV with one mean-value k-point.", "known_error": "It missed 5 measured barriers in oxides by 0.44 eV on average (at worst 1.17 too low).", "barrier_eV": 0.29}, {"method": "RPA+ on r²SCAN's orbitals", "program": "dft", "how": "r²SCAN's value, plus the change from r²SCAN to exact exchange with random-phase correlation and a local short-range correction, evaluated once on r²SCAN's orbitals. That is for the whole cell of 72 sites at 500 eV, without the cores' correlation, at the one k-point (½, ½, 0).", "known_error": "It missed 5 measured barriers in oxides by 0.47 eV on average (at worst 1.16 too low). Another k-point moved its change by up to 0.24 eV in a test with a small gap, and by 0.03 or less in four others.", "barrier_eV": 0.29, "each_run_with_its_scf": ["6.5 minutes on 32 vCPUs, with 15 GiB", "7.4 minutes on 32 vCPUs, with 15 GiB"]}, {"method": "RPA+ on HSE06's orbitals", "program": "dft", "how": "HSE06's value, plus the change from HSE06 to exact exchange with random-phase correlation and a local short-range correction, evaluated once on HSE06's orbitals. That is for the whole cell of 72 sites at 500 eV, without the cores' correlation, at the one k-point (½, ½, 0).", "known_error": "It missed 5 measured barriers in oxides by 0.47 eV on average (at worst 1.16 too low). Other k-points moved its change by up to 0.05 eV in five hops in Si and Ge.", "barrier_eV": 0.3, "each_run_with_its_scf": ["10.1 minutes on 32 vCPUs, with 18 GiB", "8.1 minutes on 32 vCPUs, with 18 GiB"]}, {"method": "CCSD(T) embedded in RPA+", "program": "dft", "how": "The value in RPA+ on HSE06's orbitals, plus the change when coupled cluster with singles, doubles and perturbative triples replaces it for 50 electrons on and around 1 Au and 4 O, in the same cell and at the same k-point. It keeps about 8 to 11 virtual natural orbitals for each occupied one, with an MP2 correction for more. The rest of the crystal stays in RPA+.", "known_error": "It missed 5 measured barriers in oxides by 0.46 eV on average (at worst 1.13 too low). A larger region or more virtual orbitals moved it by up to 0.03 eV in five simple closed-shell hops.", "barrier_eV": 0.32, "each_run_with_its_scf_and_rpa": ["21.2 minutes on 32 vCPUs, with 26 GiB", "20.6 minutes on 32 vCPUs, with 26 GiB"]}], "warnings_in_those_runs": {"correlation_precision": "With these settings, the correlated method runs partly below double precision."}, "structures": {"about": "r²SCAN's places in the smaller cell, in Å, of the atoms near the change, at the minimum and then at the saddle, where like atoms are paired by nearness. The saddle needn't lie beside the minimum, so the arrows needn't show a single hop, and an atom's periodic image may be nearer to the guest than the place that is shown. A star marks CCSD(T)'s region.", "unit_cell_ang": [[4.921, 0.0, 0.0], [-2.46, 4.262, 0.0], [0.0, 0.0, 5.416]], "supercell_ang": [[9.842, 0.0, 0.0], [-4.921, 8.523, 0.0], [0.0, 0.0, 10.833]], "atoms": ["Au* 0.00 0.00 0.00 → 0.28 -0.29 0.76", "O* -1.70 -1.18 0.19 → -1.77 -1.30 0.29", "O* 1.87 0.88 -0.20 → 1.79 1.03 -0.25", "O* 0.38 -2.22 1.51 → 0.21 -2.40 1.62", "O* 0.67 1.61 2.11 → 0.62 1.79 2.07", "O 1.73 -1.44 -1.51 → 1.52 -1.30 -1.50", "O -1.72 0.23 -2.12 → -1.39 0.19 -1.89", "Si -2.66 -0.42 -0.96 → -2.51 -0.44 -0.91", "Si 1.70 2.10 0.95 → 1.68 2.23 0.91", "Si -1.06 -2.57 0.89 → -1.23 -2.72 0.90", "Si 2.76 -0.36 -0.90 → 2.60 -0.24 -0.93", "O -1.30 0.22 3.28 → -1.25 0.27 3.24", "Si -0.86 1.66 2.69 → -0.90 1.76 2.69", "O -1.86 2.07 1.48 → -1.91 2.15 1.50", "O -0.85 2.65 -1.49 → -0.77 2.70 -1.48", "Si -1.00 1.57 -2.70 → -0.89 1.55 -2.62", "O 3.61 -0.99 0.29 → 3.48 -0.91 0.24"]}, "run_times": ["r²SCAN single point, in the DFT code, 2 runs (73 atoms): 6 to 7 s each on 16 vCPUs (AMD EPYC).", "HSE06 single point, in the DFT code, 2 runs (73 atoms): 20 to 21 s each on 16 vCPUs (AMD EPYC).", "RPA+ single point on r²SCAN's orbitals, in the DFT code, 2 runs (73 atoms): 391 to 444 s each on 32 vCPUs (AMD EPYC).", "RPA+ single point on HSE06's orbitals, in the DFT code, 2 runs (73 atoms): 488 to 609 s each on 32 vCPUs (AMD EPYC).", "CCSD(T) within RPA+ single point on HSE06's orbitals, in the DFT code, 2 runs (73 atoms): 1,238 to 1,276 s each on 32 vCPUs (AMD EPYC)."]}